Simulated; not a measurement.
{"formula": "Pd5Au6Sn", "space_group": "Immm", "property": "Mössbauer parameters", "of": {"nucleus": "197Au"}, "method": {"name": "r²SCAN", "program": "dft", "known_error": "Those of linear gold(I) were 11 to 38% too small, and those of square-planar gold(III) up to 1.9 mm/s off, most of all where the measured one is near zero."}, "notes": ["Spin–orbit coupling is left out, which can move the gradients at and beside Au and Sn. In our tests it moved some heavy elements' by next to nothing, and Bi's in Bi₂Se₃ by over half.", "Where the asymmetry is near 1, the signs and Vzz's axis say little."], "structure": {"cell": {"a": 4.107, "b": 8.182, "c": 11.899}, "sites": [["Pd", "2a", 0, 0, 0], ["Pd", "4i", 0, 0, 0.349], ["Pd", "4j", 0.5, 0, 0.1755], ["Au", "4h", 0, 0.2712, 0.5], ["Au", "8l", 0, 0.2404, 0.1692], ["Sn", "2d", 0.5, 0, 0.5]], "relaxed_in": "r²SCAN", "starting_structure": "a calculated one from the Alexandria database"}, "values": {"sites": {"Au1": {"isomer_shift_mm_per_s": null, "quadrupole_splitting_mm_per_s": -0.53, "Vzz_1e21_V_per_m2": -4.37, "asymmetry": 0.93, "Vzz_axis": "along c"}, "Au2": {"isomer_shift_mm_per_s": null, "quadrupole_splitting_mm_per_s": 0.83, "Vzz_1e21_V_per_m2": 7.84, "asymmetry": 0.08, "Vzz_axis": "along its bonds to Pd and Sn"}}}, "ground_state": {"method": "r²SCAN", "program": "dft", "energy_above_hull_meV_per_atom": 60, "magnetic_order": "none"}, "notes_on_the_results": {"notes": ["The parameters are for atoms at rest. Velocities are for the γ ray of 77.3 keV. The splitting has the sign of eQVzz, for the ground level's tabulated quadrupole moment Q of +547 mb (Stone, IAEA, INDC(NDS)-0833, 2021). A site's number counts its element's sites in the structure's order.", "At Au1 the isomer shift comes out as +0.45 mm/s.", "At Au2 the isomer shift comes out as +0.36 mm/s.", "By Löwdin's projections in the DFT code, Au1's d orbitals hold 9.73 electrons, and dxy + dx²−y² − (dxz + dyz)/2 − dz² is −0.02, with z along the axis of Vzz; Au2's d orbitals hold 9.73 electrons, and dxy + dx²−y² − (dxz + dyz)/2 − dz² is +0.02, with z along the axis of Vzz. These counts move charge from anions to cations, so they compare only between sites with like neighbours, and to about 0.03 electron. A positive imbalance makes Vzz more positive, but uneven p orbitals, which aren't counted, often outweigh it.", "The isomer shift is against a source in Pt, from the density at the nucleus by a straight line that is fitted to the measured shifts of 12 sites. It misses those by nearly a fifth of their range, so the shift isn't given as a value."]}, "run_times": {"this_property": ["r²SCAN single point with electric field gradients (12 atoms, 1,080 k-points): 2.7 min on 4 vCPUs (Intel Xeon).", "r²SCAN single point with electric field gradients on a coarser k-mesh as a check (12 atoms, 432 k-points): 30 s on 4 vCPUs (Intel Xeon).", "r²SCAN single point (12 atoms, 432 k-points): 1.8 min on 4 vCPUs (Intel Xeon).", "Together these used 20 vCPU-minutes."]}}